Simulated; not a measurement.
{"formula": "CsRb2BP2", "space_group": "C2/c", "property": "spin–orbit splittings at the band edges", "method": {"name": "r²SCAN with spin–orbit coupling", "program": "dft", "known_error": "In our tests on 11 semiconductors with no atom heavier than tellurium, r²SCAN's split-off energies were typically 5% under the measured ones (in Carrier and Wei, arXiv:cond-mat/0403409), while its gaps are usually too narrow, and its spin splittings have had only one test against measurement (Sakano et al., arXiv:1205.3005)."}, "notes": ["The bands, and so the gap, were made self-consistent with spin–orbit coupling, with no atom moved.", "The crystal has an inversion, which with time reversal keeps every level twofold, so no band's spins are split.", "Coordinates of k are in the reciprocal axes of the conventional cell.", "The remaining notes are on the crystal's structure and ground state.", "The gap in r²SCAN+rVV10 is typically 20 to 30% too narrow, by our tests."], "structure": {"cell": {"a": 9.771, "b": 9.043, "c": 9.609, "beta": 110.28}, "sites": [["Cs", "4e", 0, 0.1633, 0.25], ["Rb", "8f", 0.2107, 0.4498, 0.9836], ["B", "4e", 0, 0.7769, 0.25], ["P", "8f", 0.1198, 0.225, 0.6478]], "relaxed_in": "r²SCAN+rVV10", "starting_structure": "a calculated one, made by putting other elements into a structure from the Materials Project or the Crystallography Open Database and relaxing it with the learned potential PET-OMat"}, "values": {"r²SCAN_gap_without_the_coupling_eV": 2.12, "r²SCAN_gap_with_the_coupling_eV": 2.12, "valence_top_at": "zone-boundary point k = (1, 0, 0)", "conduction_bottom_at": "Γ", "valence_spin_splitting_meV": 0, "valence_spin_splitting_coefficient_α_eV_Å": 0, "conduction_spin_splitting_meV": 0, "conduction_spin_splitting_coefficient_α_eV_Å": 0}, "ground_state": {"method": "r²SCAN+rVV10", "program": "dft", "energy_above_hull_meV_per_atom": 1, "magnetic_order": "none"}, "notes_on_the_results": {"notes": ["Without the coupling, neither edge is a threefold level that lies clear of the other bands, so no split-off energy is given."]}, "run_times": {"this_property": ["r²SCAN single point, 2 runs (12 atoms): 8 s (30 k-points) and 17 s (96 k-points) on 4 vCPUs (Intel Xeon).", "r²SCAN single point with band energies (12 atoms, 30 k-points, bands at 72 k-points): 13 s on 16 vCPUs (Intel Xeon).", "r²SCAN single point with band energies, 2 runs (12 atoms, 30 k-points): 16 s (bands at 30 k-points) and 16 s (bands at 15 k-points) on 4 vCPUs (Intel Xeon).", "r²SCAN+SOC single point with band energies (12 atoms, 30 k-points, with a search for the band edges over many further k-points): 19 s on 16 vCPUs (Intel Xeon).", "Together these used 12 vCPU-minutes."]}}